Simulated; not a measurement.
{"formula": "Ca2Co2AlC", "space_group": "Immm", "property": "orbital make-up of the electronic states", "method": {"name": "r²SCAN, with Löwdin's projections of the states", "program": "our DFT code", "known_error": "In our tests on 61 crystals, our DFT code and VASP agreed within 0.05 eV on a centre and 1 point on a share nine times in ten, but another choice of orbitals often changes a share by 10 to 60% of itself, and typically moves a centre by 0.1 eV, or by 0.3 for an early metal's d and 0.7 for a metal's p."}, "notes": ["Our DFT code projects the states on free atoms' orbitals, made orthogonal by Löwdin's method, and our own script averages over energy, so counts and shares are approximate.", "A shell's centre is the mean energy of the middle 80% of its filled states, over all its element's atoms, and its marks are the means around their 10% and 90% points. Its count includes its share of the bonds, so a formally empty shell has one too.", "Energies are from the Fermi level, and states are counted down to −12 eV, or −17 for Al 3p and C 2p. A shell may have gaps between its marks, so its centre is a mean and needn't be a level. Weight in a distant band can pull a mark far out, and the centre too.", "Densities of states are of both spins, and are converged to about 5%, except beside narrow peaks and in dips. Those at the Fermi level are averaged over about 0.1 eV, so beside a steep edge they take in its tail.", "The rest of the states lies in shells that aren't named, such as most elements' outer s, or in no orbital, as between the atoms. Most metals' empty p shells aren't projected on, so their neighbours' counts and shares take in part of that weight.", "The empty d shell of Ca is projected on for the shares, and not for the counts.", "The d shell of Ca is wide enough to take in part of the neighbours' states, so its weight at the Fermi level can be too high.", "The remaining notes are on the crystal's structure and ground state.", "r²SCAN puts the magnetic metals Cr, Fe and Co too low in energy beside many of their compounds, so one that has been made can seem unstable, most of all where that element is among its competing phases.", "r²SCAN can give a metal moments that are too large, or that the real one lacks, and can choose the wrong order."], "values": {"filled_shells": {"Co 3d": {"electrons_per_atom": 7.9, "centre_eV": -1.91, "lower_mark_eV": -3.9, "upper_mark_eV": -0.7}, "Al 3p": {"electrons_per_atom": 2.7, "centre_eV": -2.19, "lower_mark_eV": -4.0, "upper_mark_eV": -0.6}, "C 2p": {"electrons_per_atom": 3.7, "centre_eV": -3.06, "lower_mark_eV": -4.5, "upper_mark_eV": -0.8}}, "states_at_the_fermi_level_per_eV_per_atom": 0.49, "mean_states_per_eV_per_atom_in_ranges_from_the_fermi_level": {"−1.5 to 0 eV": 0.98, "−0.3 to 0 eV": 0.46, "0 to 0.3 eV": 0.52, "0 to 1.5 eV": 0.48}, "shares_at_the_fermi_level_percent": {"Co 3d": 47, "Al 3p": 17, "Ca 3d": 12, "C 2p": 9, "the rest": 14}, "states_at_the_fermi_level_per_eV_per_atom_of_its_element": {"Ca 3d": 0.18, "Co 3d": 0.69, "Al 3p": 0.5, "C 2p": 0.27}}, "structure": {"cell": {"a": 4.056, "b": 6.035, "c": 8.842}, "sites": [["Ca", "4i", 0, 0, 0.3127], ["Co", "4g", 0, 0.2068, 0], ["Al", "2b", 0, 0.5, 0.5], ["C", "2d", 0.5, 0, 0.5]], "relaxed_in": "r²SCAN", "starting_structure": "a calculated one, made by putting other elements into a structure from the Materials Project or the Crystallography Open Database and relaxing it with the learned potential PET-OMat"}, "ground_state": {"method": "r²SCAN", "program": "our DFT code", "energy_above_hull_meV_per_atom": 97, "magnetic_order": "antiferromagnetic"}, "notes_on_the_results": {"notes": ["Within 1.5 eV of the Fermi level the density of states, per eV and atom and averaged over about 0.1 eV, is highest (1.86) at the lower end of that range. Within 1.5 eV of the Fermi level it is lowest (0.19) at +0.35 eV."]}, "run_times": {"this_property": ["Our DFT code, r²SCAN single point with density of states, 2 runs (12 atoms, 294 k-points, 1,440-point k-mesh for the density of states, spin-polarised): 85 s to 3.5 min each on 16 vCPUs.", "Of these, the runs added for the analysis of the shells (methods run: r²SCAN) used 23 vCPU-minutes.", "Of these, the runs added for the analysis of the Fermi level (methods run: r²SCAN) used 56 vCPU-minutes.", "A calculation may also rest on runs that weren't added for it."]}}